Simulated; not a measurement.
{"formula": "SrCo2Si2", "space_group": "Fddd", "property": "magnetic ground state among collinear orders", "method": {"name": "r²SCAN", "program": "dft", "known_error": "On metals of V to Ni other than oxides and halides in our tests, it told rightly whether a magnet has a net moment or is an antiferromagnet in 82 of 96, made strong magnets' net moments 14% too large on average, and gave moments to 13 of 22 that have no magnetic order. Its competing phases and elements may have used any of our builds. Put on one zero, their energies agreed within 0.13 meV per atom in nine of ten, but about one magnetic run in fifty ended in another state."}, "notes": ["The moments are spins alone, and a site's is that within a sphere whose radius is about 0.4 of its atom's shortest bond.", "r²SCAN puts the magnetic metals Cr, Fe and Co too low in energy beside many of their compounds, so one that has been made can seem unstable, most of all where that element is among its competing phases.", "Plain r²SCAN's moments in the antiferromagnetic metals that we tested were about right where the measured ones are large, but 1 to 2 μB too high where those are about 2 μB or less. Plain r²SCAN also gives moments, small or large, to many metals that have no magnetic order."], "caution": "Some of these results are doubtful; see the notes after them.", "structure": {"origin_choice": 2, "cell": {"a": 5.887, "b": 9.882, "c": 11.672}, "sites": [["Sr", "8a", 0.125, 0.125, 0.125], ["Co", "16g", 0.125, 0.125, 0.506], ["Si", "16f", 0.125, 0.4461, 0.125]], "relaxed_in": "r²SCAN", "starting_structure": "a calculated one from the Alexandria database"}, "values": {"magnetic_order": "antiferromagnetic", "kind_of_order_is_decided_in_this_method": true, "net_moment_μB_per_formula_unit": 0.0, "site_moments_μB": {"Co": [0.47, -0.47]}, "list_of_orders": [{"order": "the ground state's order (spins opposed in all of the Co–Co pairs at 2.79 Å)", "energy_meV_per_magnetic_atom": -5.4}, {"order": "parallel spins (0.3 μB on Co)", "energy_meV_per_magnetic_atom": 0}, {"order": "no moments", "energy_meV_per_magnetic_atom": 12.6}]}, "ground_state": {"method": "r²SCAN", "program": "dft", "energy_above_hull_meV_per_atom": 20}, "notes_on_the_results": {"notes": ["By their coarse meshes of k-points, the list's energies can be several meV off.", "The crystal lies 20 meV per atom above another structure of this formula, one from the Materials Project in space group I4/mmm.", "Spins are opposed in all of the Co–Co pairs at 2.78 Å and in none at 2.88 Å. The spins form alternating (001) layers, 2.9 Å apart. DFT often gives a metal weak moments that the real one lacks, so this one's may not be real.", "This is the lowest state found from ten collinear starts. The list's distances and energies, per Co, are from rougher runs with fewer k-points, on the structure relaxed from parallel spins. With the two compared states relaxed and with the full k-points, this state lies 5.5 meV per Co below parallel spins."]}}